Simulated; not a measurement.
{"formula": "BiAlTe3", "space_group": "P2_1/m", "property": "lattice thermal conductivity", "of": {"temperature_K": 300}, "method": {"name": "the phonons' Boltzmann equation by relaxation times, with three-phonon and isotope scattering, and wave-like tunnelling between branches, on forces from r²SCAN+rVV10", "program": "The DFT code and phono3py 4.13, with our own scripts for the force constants", "known_error": "In our tests near 300 K, some in PBEsol, crystals that were too anharmonic for this method or had imaginary modes came out at 0.3 to 4 times the measured value."}, "notes": ["The crystal is taken as perfectly ordered, and any mixing of its elements on one kind of site, as in a solid solution, would usually lower the conductivity, and greatly if their masses differ widely.", "An element's sites are numbered in the order in which the structure lists them.", "Wavevectors q are in the reciprocal axes of the conventional cell.", "The vibrations are calculated without spin–orbit coupling, which can shift them with such heavy atoms.", "The remaining notes are on the crystal's structure and ground state.", "The ground state's two gaps alone don't show whether spin–orbit coupling has inverted the bands.", "Without spin–orbit coupling, the gap in r²SCAN+rVV10 of a compound of Pb, Bi or Po can be far wider than the real one, as it is in PbTe and Bi₂Te₃.", "With spin–orbit coupling a gap in r²SCAN+rVV10 is usually too narrow, unless the bands are inverted, so it needn't be nearer the real one than the gap without."], "caution": "Some of these results are doubtful; see the notes after them.", "structure": {"cell": {"a": 8.189, "b": 4.144, "c": 10.801, "beta": 91.36}, "sites": [["Bi", "2e", 0.2114, 0.25, 0.0672], ["Al", "2e", 0.4517, 0.25, 0.6162], ["Te", "2e", 0.0098, 0.25, 0.8193], ["Te", "2e", 0.5026, 0.25, 0.8487], ["Te", "2e", 0.7193, 0.25, 0.4773]], "relaxed_in": "r²SCAN+rVV10", "starting_structure": "a calculated one from the Alexandria database"}, "values": {"conductivity_W_per_m_K": null}, "ground_state": {"method": "r²SCAN+rVV10", "program": "dft", "energy_above_hull_meV_per_atom": 99, "magnetic_order": "none"}, "notes_on_the_results": {"notes": ["The conductivity isn't settled, since the fitted force constants give imaginary phonons, among them one of 4i cm⁻¹ at q = (1/2, 0, 0) (in the Brillouin zone of P2_1/m), moving the atoms mostly along b, with 52% of its kinetic energy on Te (29% on Te1 and 23% on Te2) and 48% on Bi, which may be the fit's error or a real instability.", "With the imaginary modes simply left out, phono3py gives 1.1 W/(m K) at 300 K, as a mean over directions, with principal values from 0.36 to 2.4. That is by relaxation times and tunnelling, and without four-phonon scattering. It may be far off, and counts as no value. In our test in DFT, five real crystals with modes of up to 110i cm⁻¹ came out at 0.3 to 1.9 times their measured conductivities.", "Its harmonic spectrum, by frozen waves, leaves it unsettled whether any mode is imaginary. The lowest came out at 4i cm⁻¹ at q = (1/2, 0, 0)."]}, "run_times": {"this_property": ["Drawing of randomly displaced supercells: 1 s on 4 vCPUs (Intel Xeon).", "r²SCAN+rVV10 single point, 146 runs: from 10 s (30 atoms, 18 k-points) to 81 s (50 atoms, 18 k-points) on 16 vCPUs, summing to 70 min.", "r²SCAN DFPT permittivity and Born charges with their ground state (10 atoms, 120 k-points, further k-points of its own for the field's response): 99 s on 16 vCPUs (AMD EPYC).", "phono3py, harmonic phonons, after a fit of force constants to given forces (10 atoms, 945 q-points): 59 s on 16 vCPUs (Intel Xeon).", "phono3py, phonon Boltzmann transport by relaxation times with three-phonon scattering, after a fit of force constants to given forces (10 atoms, 945 q-points): 2.9 min on 16 vCPUs (Intel Xeon).", "Together these used 20 vCPU-hours."]}}